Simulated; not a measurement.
{"formula": "BaCaYSbO6", "space_group": "F-43m", "property": "orbital make-up of the electronic states", "method": {"name": "r²SCAN, with Löwdin's projections of the states", "program": "our DFT code", "known_error": "In our tests on 61 crystals, our DFT code and VASP agreed within 0.05 eV on a centre and 1 point on a share nine times in ten, but another choice of orbitals often changes a share by 10 to 60% of itself, and typically moves a centre by 0.1 eV, or by 0.3 for an early metal's d and 0.7 for a metal's p."}, "notes": ["Our DFT code projects the states on free atoms' orbitals, made orthogonal by Löwdin's method, and our own script averages over energy, so counts and shares are approximate.", "A shell's centre is the mean energy of the middle 80% of its filled states, over all its element's atoms, and its marks are the means around their 10% and 90% points. Its count includes its share of the bonds, so a formally empty shell has one too.", "What a shell has below the lowest energy that is counted, as in the 2s bands of N, O and F, is left out, so its count can be short.", "Energies are from the valence-band top, and states are counted down to −12 eV, or −17 for Ba 5p and Sb 5s. A shell may have gaps between its marks, so its centre is a mean and needn't be a level. Weight in a distant band can pull a mark far out, and the centre too.", "The shares of the highest filled and the lowest empty state are means over any states that are degenerate with them. Those within 0.3 eV can differ, since a flatter band nearby can outweigh that state.", "The empty d shells of Ba and Ca are projected on for the shares, and not for the counts.", "The d shells of Ba, Ca and Y are wide enough to take in part of the neighbours' states, so their weight in the filled states can be too high.", "These states are calculated without spin–orbit coupling, which would split Ba 5p and Sb 5p.", "The remaining notes are on the crystal's structure and ground state.", "The gap in r²SCAN is typically 20 to 30% too narrow, by our tests."], "caution": "Some of these results are doubtful; see the notes after them.", "values": {"filled_shells": {"Ba 5p": {"electrons_per_atom": 5.9, "centre_eV": -10.52, "lower_mark_eV": -10.7, "upper_mark_eV": -9.7}, "Y 4d": {"electrons_per_atom": 1.4, "centre_eV": -2.58, "lower_mark_eV": -5.6, "upper_mark_eV": -1.3}, "Sb 5s": {"electrons_per_atom": 0.6, "centre_eV": -7.23, "lower_mark_eV": -7.5, "upper_mark_eV": -7.0}, "Sb 5p": {"electrons_per_atom": 1.1, "centre_eV": -4.12, "lower_mark_eV": -4.5, "upper_mark_eV": -3.4}, "O 2p": {"electrons_per_atom": 5.1, "centre_eV": -1.8, "lower_mark_eV": -4.4, "upper_mark_eV": -0.5}}, "shares_within_0.3_eV_of_the_valence_band_top_percent": {"O 2p": 97, "Ca 3d": 1, "Ba 5d": 1, "the rest": 1}, "shares_within_0.3_eV_of_the_conduction_band_bottom_percent": {"O 2p": 11, "Sb 5s": 9, "the rest": 80}, "shares_of_the_highest_filled_state_percent": {"O 2p": 99, "the rest": 1}, "shares_of_the_lowest_empty_state_percent": {"Sb 5s": 8, "O 2p": 8, "the rest": 84}}, "structure": {"cell": {"a": 8.337}, "sites": [["Ba", "4a", 0, 0, 0], ["Ca", "4b", 0.5, 0.5, 0.5], ["Y", "4c", 0.25, 0.25, 0.25], ["Sb", "4d", 0.75, 0.75, 0.75], ["O", "24g", 0.5134, 0.25, 0.25]], "relaxed_in": "r²SCAN", "starting_structure": "a calculated one from the Materials Project"}, "ground_state": {"method": "r²SCAN", "program": "our DFT code", "energy_above_hull_meV_per_atom": 105, "magnetic_order": "none"}, "notes_on_the_results": {"notes": ["The highest energy at which Ba 5p holds most of the states is −10.30 eV, and the next band begins 2.65 eV above that.", "The rest of the states lies in shells that aren't named, such as most elements' outer s, or in no orbital, as between the atoms. At the conduction-band bottom it is so large that the named shells are a poor description. Most metals' empty p shells aren't projected on, so their neighbours' counts and shares take in part of that weight."]}, "run_times": {"this_property": ["Our DFT code, r²SCAN single point with density of states, 2 runs (10 atoms, 5×5×5 k-mesh, 12×12×12 k-mesh for the density of states): 9 to 11 s each on 16 vCPUs (AMD EPYC).", "Of these, the runs added for the analysis of the shells (methods run: r²SCAN) used 2.4 vCPU-minutes.", "Of these, the runs added for the analysis of the band edges (methods run: r²SCAN) used 2.9 vCPU-minutes.", "A calculation may also rest on runs that weren't added for it."]}}